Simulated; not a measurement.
{"formula": "Cu9SbAs2S12", "space_group": "I-42m", "property": "Bader charges", "method": {"name": "r²SCAN, with Bader's analysis of the density", "program": "our DFT code", "known_error": "In our tests on over 100 crystals, our DFT code's and VASP's mean charges of an element differed by 0.01 e in the median, and by about 0.3 e at most, in perchlorates, where our DFT code's match a calculation with all the electrons."}, "notes": ["Sites are numbered by element in the order of the structure's list, and are given only where an element's atoms differ by 0.05 e or more.", "A Bader charge is not an oxidation state: in a salt it's usually smaller, and in an alloy it also counts how the atoms share the space.", "Our own script averages the atoms' charges, and gives any maximum of the density on a bond between two like atoms of a non-metal or metalloid to those atoms.", "Electrons between the atoms, as in an electride, count as an atom's unless the density has a maximum there.", "The values leave out spin–orbit coupling.", "The remaining notes are on the crystal's structure and ground state.", "r²SCAN puts Cu's and Ag's filled d levels too high, so such a compound's gap is typically 0.6 to 1.1 eV too narrow, and can close."], "values": {"mean_charges_e": {"Cu": 0.56, "Sb": 1.46, "As": 0.99, "S": -0.71}, "charges_of_unlike_sites_e": {"S1": -0.78, "S2": -0.67, "S3": -0.67}, "mean_basin_volumes_Å3": {"Cu": 13.5, "Sb": 19.9, "As": 15.9, "S": 22.7}}, "structure": {"cell": {"a": 5.295, "c": 31.734}, "sites": [["Cu", "2a", 0, 0, 0], ["Cu", "4d", 0, 0.5, 0.25], ["Cu", "4e", 0, 0, 0.3316], ["Cu", "8h", 0, 0.5, 0.0864], ["Sb", "2b", 0, 0, 0.5], ["As", "4e", 0, 0, 0.1679], ["S", "8i", 0.2394, 0.2394, 0.0452], ["S", "8i", 0.2461, 0.2461, 0.2094], ["S", "8i", 0.2514, 0.2514, 0.3732]], "relaxed_in": "r²SCAN", "starting_structure": "a calculated one from the Materials Project"}, "ground_state": {"method": "r²SCAN", "program": "our DFT code", "energy_above_hull_meV_per_atom": 22, "magnetic_order": "none"}, "run_times": {"this_property": ["Our DFT code, r²SCAN single point with Bader charges (24 atoms, 200 k-points): 27 s on 16 vCPUs (AMD EPYC)."]}}